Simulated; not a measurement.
{"formula": "IrAuIn4", "space_group": "P4/mmm", "property": "optical response and colour of a metal", "method": {"name": "r²SCAN", "program": "dft", "known_error": "In our tests on 21 metals, its reflectance near 633 nm missed the measured one by 4 percentage points in the median, but by 19 to 28 in copper, TiN and AuAl₂, and in an earlier test by 38 in VN."}, "notes": ["The spectrum is that of independent particles, without local fields or spin–orbit coupling. The free electrons' damping isn't calculated, but taken as 0.1 eV. The transitions between bands are smeared by 0.1 eV, and their lifetimes, which would smooth peaks and dips, are left out.", "A reflectance is a flat surface's at normal incidence, and the colour is that of its mirror reflection in daylight. They and ε are means over polarisations. The film is free-standing and has that mean ε, and the sunlight is AM1.5G. The sphere is far smaller than the wavelength, and a value for a range is a mean over photon energy. The dip is the lowest clear local minimum from 390 to 750 nm, and its place is only rough.", "The lowest plasmon is taken as the first energy at which ε₁ rises through zero with an ε₂ under 2, or under 5 if that zero is sharp. The strongest peak of energy loss can lie far higher. Over 8 eV ε₁ often grazes zero, so the plasmon can be many eV wide, and another zero could have counted. Its energy hasn't been tested against measurement."], "values": {"unscreened_plasma_energy_of_free_electrons_eV": 6.77, "least_unscreened_plasma_energy_over_polarisations_eV": 6.55, "polarisation_of_plasmon_and_onset": "none, as they are those of the mean ε", "lowest_plasmon_eV": 12.65, "interband_onset_eV": null, "reflectance_percent": {"450 nm": 47, "550 nm": 46, "633 nm": 64, "650 nm": 67}, "permittivity_at_633_nm": {"ε1": -7.8, "ε2": 8.7}, "dip_in_reflectance": {"wavelength_nm": 500, "reflectance_percent": 40}, "interband_ε2": {"0.5 eV": 62, "0.75 eV": 34, "1 eV": 26, "1.25 eV": 17, "1.5 eV": 12, "2 eV": 7.9, "3 eV": 18, "5 eV": 5.5}, "plasmonic_quality_−ε1/ε2_at_633_nm": 0.9, "colour_CIELAB": {"L*": 75, "a*": 14, "b*": 3, "C*": 14}, "sunlight_absorbed_by_an_opaque_piece_percent": 30, "daylight_through_a_10_nm_film_percent": 43, "width_of_hyperbolic_range_eV": 0.0, "absorption_of_a_small_sphere_in_water_um2_per_um3": {"400 to 700 nm": 20, "700 to 1350 nm": 3.7}, "mean_interband_ε2_from_800_to_2500_nm": 27}, "structure": {"cell": {"a": 4.53, "c": 6.546}, "sites": [["Ir", "1a", 0, 0, 0], ["Au", "1d", 0.5, 0.5, 0.5], ["In", "4i", 0, 0.5, 0.2378]], "relaxed_in": "r²SCAN", "starting_structure": "a calculated one from the Alexandria database"}, "ground_state": {"method": "r²SCAN", "program": "dft", "energy_above_hull_meV_per_atom": 0, "magnetic_order": "none"}, "notes_on_the_results": {"notes": ["The free electrons' plasma energy is 6.77 eV (6.9 across c and 6.5 along c). The mean ε₁ first rises through zero at 2.40 eV, but with an ε₂ of 9.3 that is too damped to count as a plasmon. The lowest zero that is sharp, or has little loss, is the plasmon at 12.65 eV.", "Up to 8 eV, the mean ε₂ of the transitions between bands has local peaks of 18 at 2.9 eV and 6.3 at 5.2 eV. It is already over 1 at 0.3 eV, the lowest energy that is looked at, so no onset is given. A clear window, in which it stays under 1 just above the plasmon, is looked for only where the plasmon lies under 5 eV.", "Between 0.5 and 5 eV, a small sphere of it in water absorbs with its most prominent peak at 4.44 eV, where its cross-section for each volume is 104 μm² per μm³ and ε is −3.1 + 4.5i for the polarisation that absorbs most. The sphere's plasmon needs ε₁ near −3.5 and a small ε₂.", "From 2.35 eV to 2.43 eV, ε₁ is negative for one polarisation and positive for another. But to count as hyperbolic it has to be larger in size than ε₂ in both, and no such range is 0.05 eV wide. Within that stretch it comes nearest at 2.38 eV, where ε is −0.71 + 9.3i across c and 0.64 + 9.1i along c."]}, "run_times": {"this_property": ["r²SCAN single point with independent-particle optics (6 atoms, 490 k-points, 44 empty bands): 8.2 min on 4 vCPUs (AMD EPYC)."]}}